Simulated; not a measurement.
{"formula": "NdPt2", "space_group": "Fd-3m", "property": "a structure, formation energy and energy above competing phases from up to four learned potentials", "method": {"name": "a look by learned potentials, starting from the crystal as relaxed in r²SCAN", "program": "UPET 0.3.1; MACE 0.3.16; ASE 3.30", "run_in": "the learned potential PET-OMat", "as_run": ["Learned potentials relaxed the crystal again, with its symmetry kept, so the structure and all values here come from their relaxations and not from DFT's. They give no moments and no gap. This is PET-OMat's structure."], "in_general": "Up to four learned potentials, and not DFT, relax the crystal, its elements and its likeliest competing phases: PET-MAD 1.6 and PET-OMATPES, which learned r²SCAN, and PET-OMat and MACE-MPA-0, which learned PBE. The first that suits it gives the values. None has dispersion or tells magnetic orders apart. For nine in ten dense, nonmagnetic crystals, volume was within 1% of r²SCAN's, and energy above competing phases within 25 meV per atom. ASE relaxes each structure, and our own scripts compare their energies. A gas is taken as a solid, with a fixed correction to r²SCAN's gas in the potentials that learned that functional.", "caveats": ["PET-OMat learned PBE, so this tool's usual accuracy against r²SCAN doesn't hold here. In our tests its volumes were typically 2% larger than r²SCAN's, and its formation energies up to 0.3 eV per atom higher, though most of that cancelled in the energy above competing phases.", "Our PAW files hold the 4f electrons of Nd in the core, as those of a trivalent ion, so its 4f moments and levels are left out unless a method treats that shell by name."]}, "notes": ["potential | learned from | space group | volume (Å³ per atom) | formation energy (eV per atom) | height above the lowest mixture (meV per atom)", "PET-MAD is left out, since it didn't learn Nd soundly. PET-OMATPES is left out, since it learned Nd with 4f in the valence, where our DFT holds it in the core.", "PET-OMat learned PBE, so this tool's usual accuracy against r²SCAN doesn't hold here. In our tests its volumes were typically 2% larger than r²SCAN's, and its formation energies up to 0.3 eV per atom higher, though most of that cancelled in the energy above competing phases.", "Fixed settings of the potentials' relaxations of a crystal and its competing phases, unless a run says otherwise: BFGS moves the atoms and the cell together, in steps of up to 0.15 Å, until the forces are under 0.003 eV/Å or ten energies in a row lie within 0.04 meV per atom. It stops after 300 steps, or fewer in a cell of over 20 atoms, and has then settled only if its energy moved by under 2 meV per atom in the last fifth of those steps."], "values": {"volume_in_a_learned_potential_at_its_own_relaxed_structure_in_Å³_per_atom": 19.78, "formation_energy_in_a_learned_potential_at_its_own_relaxed_structures_in_eV_per_atom": -1.049, "energy_above_competing_phases_in_a_learned_potential_at_its_own_relaxed_structures_in_meV_per_atom": -53}, "structure": {"origin_choice": 2, "cell": {"a": 7.757}, "sites": [["Nd", "8a", 0.125, 0.125, 0.125], ["Pt", "16d", 0.5, 0.5, 0.5]], "relaxed_in": "r²SCAN", "starting_structure": "a measured one from the Crystallography Open Database"}, "notes_on_the_results": {"notes": ["Learned potentials relaxed the crystal again, with its symmetry kept, so the structure and all values here come from their relaxations and not from DFT's. They give no moments and no gap. This is PET-OMat's structure.", "Relaxed NdPt₂: space group Fd-3m, 6 atoms in the primitive cell, 19.78 Å³ per atom, 14.96 g/cm³", "{\"group\": \"Fd-3m\", \"origin\": 2, \"cell\": {\"a\": 7.8}, \"sites\": [[\"Nd\", \"8a\", 0.125, 0.125, 0.125], [\"Pt\", \"16d\", 0.5, 0.5, 0.5]]}", "Neighbours: Nd has 12 Pt at 3.23 Å and 4 Nd at 3.38 Å. Pt has 6 Pt at 2.76 Å and 6 Nd at 3.23 Å [icosahedron].", "PET-OMat | PBE | Fd-3m | 19.78 | −1.049 | −53", "MACE-MPA-0 | PBE | Fd-3m | 19.83 | −1.056 | −54", "Each potential's energies are on its own scale. It relaxed the elements too, and the listed phases that were likeliest to compete: 8 compounds of other formulas. In PET-OMat the energy above these competing phases is −53 meV per atom, which is the height above the mixture.", "In each potential, the lowest mixture is 53% NdPt₃ (structure by analogy, space group R-3m) and 47% Nd₃Pt₄ (from the Materials Project, space group R-3), by atoms.", "Relaxing the crystal took 3 steps in PET-OMat and 3 steps in MACE-MPA-0."]}, "run_times": {"this_calculation": ["The learned potentials MACE-MPA-0 and PET-OMat, relaxation in each, 12 runs: from 11 s (6 atoms) to 20 s (36 atoms) on 4 vCPUs, summing to 3.0 min.", "The learned potentials MACE-MPA-0, PET-MAD, PET-OMat and PET-OMATPES, relaxation in each (1 atom): 28 s on 4 vCPUs (AMD EPYC).", "Together these used 14 vCPU-minutes."]}}